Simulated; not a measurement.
{"material": "Sc on GaSb(110)", "family": "semiconductors under one contact", "design": {"semiconductor": "GaSb", "face": "(110)", "contact": "Sc"}, "name": "Sc on GaSb(110)", "semiconductor": "GaSb", "semiconductor_face": "(110)", "contact": "Sc", "contact_structure": "hcp", "contact_space_group": "P6_3/mmc", "spin": "none, so any magnetic order is left out", "terminating_element": null, "segregated_element": null, "method": "Periodic cells of alternating semiconductor and contact, each with two interfaces and its own orientation of the contact, which takes the strain. The learned potential PET-MAD chose each cell's endings and arrangement. Our DFT code then relaxed all but the semiconductor's middle in r²SCAN (PAW, 480 eV). A barrier joins r²SCAN's Fermi level to the bulk's HSE06 band edges through the electrostatic potential in that middle, with spin–orbit coupling in the valence edge. It and the interface energy are means of the cell's two interfaces. The interface energy is against the bulk semiconductor and the strained contact, whose strain energy is the learned potential's, at the chemical potentials given, which are in the middle of any range that is left free, and against the pure element for any added atoms. That with no reservoir has each cell at the potentials that favour it least, of those that the two crystals allow. A relaxation has settled once its forces are under 0.12 eV/Å and the next step promises under 0.03 eV, or once they are under 0.35 eV/Å and two steps have gained under 0.03 eV.", "check_against_measurements": {"summary": "The calculated electron barriers were compared with 84 published values, for cleanly laid metals and a few silicides on 16 semiconductors, and their difference between two semiconductors under one contact was 0.42 eV off (root mean square), or 0.38 eV without two partly finished cases. Diamond, SiC, GaN and ZnO were then set aside, as their barriers had been 0.6 to 1.2 eV off in separate checks of changing the contact, and on the other eleven it was 0.30 eV off, against 0.58 eV for predicting none, with barriers that were 0.16 eV too low on average, and nearly 0.4 eV on ZnS, ZnTe and CdTe. The difference between two contacts on one III–V crystal was worse than predicting none, and so was that between two nitrides or other such compounds on Si or Ge. On Ge, counting a later comparison, six of the seven contacts that were calculated under 0.35 eV measure 0.49 to 0.60. The ordered alloys, InAs, GaSb, AlSb, AlP, BP, BAs, BeTe, CdSe, the polar faces of CdS, compound contacts on any of these but Si and Ge, hole barriers, interface energies and the effect of changing the face are unchecked.", "properties": {"electron barrier": {"bar": "missed, with an error in a change of 0.42 eV, against a bar of 0.40 and 1.50 for predicting no change, once two partly finished cases are counted", "least_change_taken_as_resolved": "0.45 eV"}}, "failed": {"a barrier's change between two contacts on one III–V crystal": "an error in a change of 0.22 eV, against a bar of 0.40 and 0.17 for predicting no change", "a barrier's change between two nitrides or other such compounds on Si or Ge": "an error in a change of 0.36 eV, against a bar of 0.40 and 0.26 for predicting no change"}}, "notes": ["every interface is clean and at 0 K; the search lets the outer 3 to 4 Å of each crystal mix, which for a reactive metal can take up most or all of the contact, as that may be only 11 Å thick", "the search is short and can miss the lowest arrangement, and the barriers have no image lowering or band bending", "the k-mesh is shifted to leave out the zone's centre, so states at a band's very edge aren't sampled; a negative barrier means that the Fermi level lies in the band, and its size is rough", "VASP supplied the band edges' small steps from the k-mesh to the true extrema, and the spin–orbit shift"], "caution": "Some of these results are doubtful; see the notes after them.", "electron_barrier_eV": 0.29, "hole_barrier_eV": 0.24, "hse06_band_gap_eV": 0.54, "interface_energy_J_per_m2": -2.24, "interface_energy_with_no_reservoir_J_per_m2": -2.2, "values_are": "means over the cells", "cells_without_a_result": 0, "barrier_standard_error_eV": 0.07, "barrier_standard_error_is": "from the 0.14 eV by which such a contact's cells usually scatter", "chemical_potentials_against_the_elements_eV": {"Ga": -0.23, "Sb": -0.23, "Sc": 0.0}, "cells": [{"contact_face": "(10-10)", "contact_strains_percent": [6.4, -3.5], "area_angstrom2": 53.2, "formula": "Ga25Sb26Sc32", "electron_barrier_eV": 0.26, "hole_barrier_eV": 0.28, "interface_energy_J_per_m2": -2.37, "depth_of_the_deepest_atom_whose_bonding_differs_from_the_bulks_angstrom": 4.4, "k_mesh": [4, 4, 1], "largest_force_eV_per_angstrom": 0.078, "relaxation_settled": true, "thickest_mixed_layer_angstrom": 6.0, "contact_atoms": 32, "contact_atoms_over_3.6_angstrom_from_the_semiconductors": 4, "structure_from_the_learned_potential": {"lattice_angstrom": [[0.0, 6.132, 0.0], [-8.672, 0.0, 0.0], [-3.088, 0.48, 40.188]], "species": ["Sb", "Sc", "Sc", "Sc", "Sc", "Sc", "Sb", "Ga", "Sc", "Sb", "Sc", "Sc", "Ga", "Ga", "Sc", "Sc", "Sb", "Sb", "Ga", "Sb", "Ga", "Ga", "Sb", "Ga", "Sb", "Sb", "Sb", "Ga", "Ga", "Sb", "Sb", "Ga", "Ga", "Sb", "Sb", "Ga", "Ga", "Sb", "Sb", "Ga", "Ga", "Sb", "Sb", "Ga", "Ga", "Sb", "Sb", "Ga", "Ga", "Ga", "Ga", "Sb", "Sb", "Sb", "Sc", "Sb", "Sc", "Sc", "Ga", "Sc", "Ga", "Sb", "Ga", "Sc", "Ga", "Sc", "Sc", "Sc", "Sc", "Sc", "Sb", "Sc", "Sc", "Sc", "Sc", "Sc", "Sc", "Sc", "Sc", "Sc", "Sc", "Sc", "Sc"], "cartesian_positions_angstrom": [[-1.432, 3.136, -17.562], [-7.76, 5.036, -17.348], [-4.968, 0.256, -16.9], [-7.533, 2.004, -16.722], [-4.247, 3.303, -16.656], [-1.922, 6.21, -16.691], [-6.376, 4.379, -14.835], [-8.617, 0.211, -14.744], [-0.758, 3.446, -14.579], [-3.28, 1.594, -14.446], [-6.178, 1.471, -14.03], [-3.686, 4.714, -13.68], [-1.212, 5.459, -12.566], [-0.442, 1.882, -12.19], [-6.909, 4.547, -11.967], [-3.392, 1.058, -11.537], [-6.432, 1.359, -11.277], [-4.186, 4.568, -10.21], [-1.951, 2.828, -9.981], [-0.12, 4.72, -9.8], [-6.498, 3.254, -9.423], [-4.274, 6.019, -7.742], [-2.197, 1.558, -7.624], [-0.04, 0.054, -7.569], [-6.45, 1.484, -7.501], [-4.336, 4.599, -5.42], [0.0, 4.599, -5.42], [-2.168, 3.066, -5.42], [-6.504, 3.066, -5.42], [-2.168, 1.533, -3.252], [-6.504, 1.533, -3.252], [0.0, 0.0, -3.252], [-4.336, 0.0, -3.252], [0.0, 4.599, -1.084], [-4.336, 4.599, -1.084], [-6.504, 3.066, -1.084], [-2.168, 3.066, -1.084], [-6.504, 1.533, 1.084], [-2.168, 1.533, 1.084], [-4.336, 0.0, 1.084], [0.0, 0.0, 1.084], [-4.336, 4.599, 3.252], [0.0, 4.599, 3.252], [-2.168, 3.066, 3.252], [-6.504, 3.066, 3.252], [-2.168, 1.533, 5.42], [-6.504, 1.533, 5.42], [0.0, 0.0, 5.42], [-4.336, 0.0, 5.42], [-6.599, 3.072, 7.506], [-2.132, 3.15, 7.55], [-4.345, 4.668, 7.676], [-8.666, 4.749, 7.685], [-6.811, 1.477, 9.616], [-4.093, 0.607, 9.795], [-1.696, 2.157, 10.076], [-6.341, 4.534, 10.15], [-0.933, 5.394, 10.41], [-3.532, 4.315, 11.149], [-8.019, 2.22, 12.154], [-7.903, 5.083, 12.561], [-5.232, 0.281, 12.625], [-5.42, 3.562, 12.77], [-2.82, 1.906, 12.779], [-1.654, 4.409, 12.965], [-0.612, 0.333, 14.593], [-3.607, 4.78, 14.78], [-5.961, 1.988, 14.935], [-6.587, 5.061, 15.203], [-0.532, 3.33, 15.251], [-3.086, 1.621, 15.703], [-7.68, 1.252, 17.405], [-4.77, 3.395, 17.515], [-1.774, 5.546, 17.382], [-1.769, 2.481, 18.216], [-7.678, 4.3, 18.168], [-4.808, 0.316, 17.948], [-0.445, 0.321, 20.192], [-6.274, 2.255, 20.344], [-3.238, 4.583, 20.022], [-3.307, 1.504, 20.769], [-0.414, 3.394, 20.936], [-6.205, 5.354, 20.871]]}, "structure_relaxed_in_r2scan": {"lattice_angstrom": [[0.0, 6.132, 0.0], [-8.672, 0.0, 0.0], [-3.1, 0.458, 40.157]], "species": ["Sb", "Sc", "Sc", "Sc", "Sc", "Sc", "Sb", "Ga", "Sc", "Sb", "Sc", "Sc", "Ga", "Ga", "Sc", "Sc", "Sb", "Sb", "Ga", "Sb", "Ga", "Ga", "Sb", "Ga", "Sb", "Sb", "Sb", "Ga", "Ga", "Sb", "Sb", "Ga", "Ga", "Sb", "Sb", "Ga", "Ga", "Sb", "Sb", "Ga", "Ga", "Sb", "Sb", "Ga", "Ga", "Sb", "Sb", "Ga", "Ga", "Ga", "Ga", "Sb", "Sb", "Sb", "Sc", "Sb", "Sc", "Sc", "Ga", "Sc", "Ga", "Sb", "Ga", "Sc", "Ga", "Sc", "Sc", "Sc", "Sc", "Sc", "Sb", "Sc", "Sc", "Sc", "Sc", "Sc", "Sc", "Sc", "Sc", "Sc", "Sc", "Sc", "Sc"], "cartesian_positions_angstrom": [[-1.444, 3.154, -17.544], [-7.736, 5.048, -17.309], [-4.976, 0.274, -16.88], [-7.549, 2.032, -16.719], [-4.273, 3.326, -16.644], [-1.919, 6.284, -16.699], [-6.372, 4.37, -14.807], [-8.649, 0.171, -14.725], [-0.756, 3.454, -14.566], [-3.28, 1.587, -14.458], [-6.18, 1.462, -14.049], [-3.689, 4.688, -13.645], [-1.202, 5.38, -12.5], [-0.413, 1.801, -12.266], [-6.914, 4.551, -11.953], [-3.327, 1.038, -11.567], [-6.371, 1.303, -11.28], [-4.203, 4.58, -10.184], [-1.963, 2.826, -10.006], [-0.167, 4.742, -9.796], [-6.53, 3.237, -9.448], [-4.272, 6.027, -7.735], [-2.202, 1.573, -7.616], [-0.046, 0.064, -7.562], [-6.456, 1.484, -7.513], [-4.336, 4.599, -5.42], [0.0, 4.599, -5.42], [-2.168, 3.066, -5.42], [-6.504, 3.066, -5.42], [-2.168, 1.533, -3.252], [-6.504, 1.533, -3.252], [0.0, 0.0, -3.252], [-4.336, 0.0, -3.252], [0.0, 4.599, -1.084], [-4.336, 4.599, -1.084], [-6.504, 3.066, -1.084], [-2.168, 3.066, -1.084], [-6.504, 1.533, 1.084], [-2.168, 1.533, 1.084], [-4.336, 0.0, 1.084], [0.0, 0.0, 1.084], [-4.336, 4.599, 3.252], [0.0, 4.599, 3.252], [-2.168, 3.066, 3.252], [-6.504, 3.066, 3.252], [-2.168, 1.533, 5.42], [-6.504, 1.533, 5.42], [0.0, 0.0, 5.42], [-4.336, 0.0, 5.42], [-6.611, 3.073, 7.507], [-2.161, 3.164, 7.538], [-4.363, 4.708, 7.695], [-8.692, 4.746, 7.686], [-6.856, 1.436, 9.594], [-4.121, 0.588, 9.904], [-1.737, 2.219, 10.063], [-6.387, 4.53, 10.176], [-0.941, 5.455, 10.419], [-3.539, 4.275, 11.124], [-8.018, 2.165, 12.185], [-7.923, 5.053, 12.56], [-5.271, 0.347, 12.683], [-5.43, 3.505, 12.736], [-2.711, 1.838, 12.804], [-1.672, 4.435, 12.944], [-0.602, 0.299, 14.615], [-3.608, 4.683, 14.754], [-5.923, 2.056, 15.067], [-6.573, 5.069, 15.203], [-0.519, 3.301, 15.243], [-3.078, 1.592, 15.716], [-7.65, 1.283, 17.428], [-4.719, 3.406, 17.554], [-1.756, 5.528, 17.391], [-1.711, 2.472, 18.216], [-7.631, 4.332, 18.156], [-4.801, 0.329, 17.986], [-0.42, 0.342, 20.194], [-6.251, 2.273, 20.337], [-3.21, 4.577, 20.038], [-3.273, 1.496, 20.747], [-0.403, 3.45, 20.919], [-6.191, 5.353, 20.849]]}}, {"contact_face": "(0001)", "contact_strains_percent": [6.4, 4.2], "area_angstrom2": 106.4, "formula": "Ga56Sb57Sc60", "electron_barrier_eV": 0.36, "hole_barrier_eV": 0.18, "interface_energy_J_per_m2": -2.39, "rough_electron_barriers_at_the_semiconductors_upper_and_lower_faces_from_the_field_in_its_middle_eV": [0.3, 0.41], "k_mesh": [4, 2, 1], "largest_force_eV_per_angstrom": 0.076, "relaxation_settled": true, "thickest_mixed_layer_angstrom": 6.9, "contact_atoms": 60, "contact_atoms_over_3.6_angstrom_from_the_semiconductors": 7, "structure_from_the_learned_potential": {"lattice_angstrom": [[0.0, 6.132, 0.0], [-17.344, 0.0, 0.0], [0.401, -1.871, 43.527]], "species": ["Ga", "Sc", "Sc", "Sc", "Sc", "Sc", "Sc", "Sc", "Sc", "Sc", "Ga", "Ga", "Ga", "Sb", "Sb", "Sb", "Ga", "Sc", "Sc", "Sc", "Sc", "Sc", "Sb", "Sc", "Sb", "Sc", "Sb", "Ga", "Sc", "Ga", "Sb", "Sc", "Sc", "Sc", "Sb", "Ga", "Ga", "Ga", "Sb", "Sb", "Sb", "Sb", "Ga", "Ga", "Sb", "Sb", "Ga", "Ga", "Ga", "Ga", "Sb", "Sb", "Sb", "Sb", "Sb", "Sb", "Ga", "Ga", "Ga", "Ga", "Sb", "Sb", "Sb", "Sb", "Ga", "Ga", "Ga", "Ga", "Sb", "Sb", "Sb", "Sb", "Ga", "Ga", "Ga", "Ga", "Sb", "Sb", "Sb", "Sb", "Ga", "Ga", "Ga", "Ga", "Sb", "Sb", "Sb", "Sb", "Ga", "Ga", "Ga", "Ga", "Sb", "Sb", "Sb", "Sb", "Ga", "Ga", "Ga", "Ga", "Sb", "Ga", "Ga", "Sb", "Ga", "Ga", "Sb", "Sb", "Ga", "Sb", "Sb", "Ga", "Sb", "Sb", "Ga", "Ga", "Ga", "Ga", "Sc", "Sc", "Sb", "Sb", "Sc", "Ga", "Ga", "Ga", "Ga", "Sb", "Sb", "Ga", "Sc", "Sc", "Sc", "Sc", "Sc", "Sc", "Sc", "Sc", "Sb", "Sb", "Sb", "Ga", "Sc", "Sc", "Sc", "Sc", "Sc", "Sc", "Sc", "Sb", "Sc", "Sc", "Sb", "Sc", "Sc", "Sc", "Sc", "Sc", "Sc", "Sc", "Sc", "Sc", "Sc", "Sc", "Sc", "Sc", "Sc", "Sc", "Sc", "Sc", "Sc", "Sc", "Sc"], "cartesian_positions_angstrom": [[-14.61, 1.883, -17.942], [-6.759, 3.364, -18.209], [-7.378, 0.218, -18.264], [-2.225, 3.316, -18.691], [-1.348, 0.069, -18.07], [-12.361, 3.366, -17.508], [-12.146, 0.39, -17.632], [-9.462, 2.334, -16.964], [-4.444, 1.275, -17.665], [-16.798, 3.502, -16.707], [-4.429, 4.652, -17.542], [-9.77, -1.142, -17.912], [-16.35, 0.582, -16.547], [-14.142, 4.954, -15.814], [-6.749, 1.783, -15.745], [-2.206, 1.851, -15.875], [-11.295, 1.784, -15.002], [-2.389, 4.828, -15.527], [-6.614, 4.909, -15.426], [-14.099, 1.796, -14.967], [-11.163, 4.848, -15.007], [-4.42, 1.714, -13.737], [-4.446, 4.74, -13.627], [-8.828, 1.891, -13.608], [-17.381, 4.558, -13.88], [-17.379, 1.504, -13.772], [-8.805, 4.924, -13.47], [-12.294, 3.202, -12.884], [-14.754, 4.789, -12.597], [-14.574, 1.762, -12.297], [-2.228, 1.594, -11.842], [-11.757, 0.428, -12.202], [-2.126, 4.724, -11.849], [-6.512, 4.711, -11.688], [-6.556, 1.606, -11.646], [-9.078, 0.506, -11.176], [-11.083, 2.864, -10.334], [-15.089, 2.97, -10.101], [-13.0, 4.862, -10.01], [-17.251, 4.649, -9.892], [-4.261, 4.682, -9.696], [-8.804, 4.473, -9.644], [-2.061, 2.992, -9.562], [-6.402, 3.059, -9.412], [-15.136, 1.62, -7.709], [-10.917, 1.642, -7.74], [-17.224, 6.083, -7.656], [-13.013, 6.148, -7.638], [-8.849, 6.132, -7.556], [-4.31, 0.018, -7.54], [-2.097, 1.447, -7.492], [-6.56, 1.41, -7.449], [-13.008, 4.599, -5.42], [-8.672, 4.599, -5.42], [-4.336, 4.599, -5.42], [0.0, 4.599, -5.42], [-10.84, 3.066, -5.42], [-6.504, 3.066, -5.42], [-2.168, 3.066, -5.42], [-15.176, 3.066, -5.42], [-10.84, 1.533, -3.252], [-6.504, 1.533, -3.252], [-2.168, 1.533, -3.252], [-15.176, 1.533, -3.252], [-8.672, 0.0, -3.252], [-4.336, 0.0, -3.252], [0.0, 0.0, -3.252], [-13.008, 0.0, -3.252], [-8.672, 4.599, -1.084], [-4.336, 4.599, -1.084], [0.0, 4.599, -1.084], [-13.008, 4.599, -1.084], [-6.504, 3.066, -1.084], [-2.168, 3.066, -1.084], [-15.176, 3.066, -1.084], [-10.84, 3.066, -1.084], [-6.504, 1.533, 1.084], [-2.168, 1.533, 1.084], [-15.176, 1.533, 1.084], [-10.84, 1.533, 1.084], [-4.336, 0.0, 1.084], [0.0, 0.0, 1.084], [-13.008, 0.0, 1.084], [-8.672, 0.0, 1.084], [-4.336, 4.599, 3.252], [0.0, 4.599, 3.252], [-13.008, 4.599, 3.252], [-8.672, 4.599, 3.252], [-2.168, 3.066, 3.252], [-15.176, 3.066, 3.252], [-10.84, 3.066, 3.252], [-6.504, 3.066, 3.252], [-2.168, 1.533, 5.42], [-15.176, 1.533, 5.42], [-10.84, 1.533, 5.42], [-6.504, 1.533, 5.42], [0.0, 0.0, 5.42], [-13.008, 0.0, 5.42], [-8.672, 0.0, 5.42], [-4.336, 0.0, 5.42], [-8.718, 4.524, 7.512], [-6.466, 3.116, 7.533], [-2.149, 3.095, 7.56], [-17.295, 4.566, 7.583], [-10.955, 3.027, 7.611], [-15.111, 3.025, 7.621], [-4.308, 4.648, 7.627], [-13.03, 4.659, 7.723], [-8.875, 0.045, 9.508], [-6.504, 1.5, 9.614], [-2.126, 1.507, 9.687], [-17.214, 6.031, 9.76], [-15.073, 1.55, 9.855], [-11.036, 1.598, 9.858], [-4.308, 6.049, 9.927], [-13.038, 5.913, 10.221], [-2.355, 3.262, 11.651], [-6.086, 3.224, 11.58], [-13.975, 3.391, 11.904], [-8.859, 1.913, 11.759], [-8.791, 4.902, 11.86], [-17.0, 4.552, 12.097], [-17.165, 1.528, 12.105], [-4.242, 4.96, 12.103], [-13.244, 5.921, 12.949], [-11.082, 3.844, 13.012], [-10.587, 0.446, 13.432], [-2.129, 1.463, 13.825], [-6.859, 1.746, 13.796], [-15.107, 1.682, 13.937], [-6.569, 4.781, 13.811], [-2.127, 4.552, 14.098], [-15.302, 4.779, 14.662], [-12.464, 2.186, 14.588], [-4.514, 1.254, 15.257], [-9.332, 2.384, 15.236], [-17.317, 1.439, 15.71], [-11.835, 5.24, 15.578], [-8.767, 5.375, 15.712], [-4.55, 4.32, 15.836], [-0.372, 4.388, 16.471], [-14.367, 0.976, 16.286], [-12.41, 2.606, 17.756], [-15.449, 2.876, 18.228], [-6.395, 5.675, 17.756], [-2.889, 5.792, 17.652], [-9.971, 0.679, 17.889], [-9.785, 3.93, 18.071], [-16.012, 5.952, 18.117], [-7.352, 2.483, 18.111], [-3.954, 2.617, 18.209], [-13.059, 5.632, 18.438], [-0.934, 1.563, 18.622], [-14.834, 4.447, 20.968], [-13.086, 1.77, 20.707], [-0.863, 4.418, 19.821], [-16.388, 1.092, 20.865], [-4.314, 4.812, 20.416], [-2.527, 1.816, 21.065], [-7.833, 4.675, 20.588], [-5.995, 1.624, 20.514], [-11.208, 4.773, 20.76], [-9.591, 1.682, 20.622], [-14.401, 3.072, 24.304], [-12.971, 5.949, 23.187], [0.063, 3.208, 22.73], [-16.334, 6.171, 23.781], [-4.59, 2.907, 23.182], [-2.262, 5.211, 22.77], [-7.92, 2.553, 23.009], [-5.818, 5.87, 22.887], [-11.166, 2.731, 23.241], [-9.473, 5.73, 23.462]]}, "structure_relaxed_in_r2scan": {"lattice_angstrom": [[0.0, 6.132, 0.0], [-17.344, 0.0, 0.0], [0.344, -1.862, 43.508]], "species": ["Ga", "Sc", "Sc", "Sc", "Sc", "Sc", "Sc", "Sc", "Sc", "Sc", "Ga", "Ga", "Ga", "Sb", "Sb", "Sb", "Ga", "Sc", "Sc", "Sc", "Sc", "Sc", "Sb", "Sc", "Sb", "Sc", "Sb", "Ga", "Sc", "Ga", "Sb", "Sc", "Sc", "Sc", "Sb", "Ga", "Ga", "Ga", "Sb", "Sb", "Sb", "Sb", "Ga", "Ga", "Sb", "Sb", "Ga", "Ga", "Ga", "Ga", "Sb", "Sb", "Sb", "Sb", "Sb", "Sb", "Ga", "Ga", "Ga", "Ga", "Sb", "Sb", "Sb", "Sb", "Ga", "Ga", "Ga", "Ga", "Sb", "Sb", "Sb", "Sb", "Ga", "Ga", "Ga", "Ga", "Sb", "Sb", "Sb", "Sb", "Ga", "Ga", "Ga", "Ga", "Sb", "Sb", "Sb", "Sb", "Ga", "Ga", "Ga", "Ga", "Sb", "Sb", "Sb", "Sb", "Ga", "Ga", "Ga", "Ga", "Sb", "Ga", "Ga", "Sb", "Ga", "Ga", "Sb", "Sb", "Ga", "Sb", "Sb", "Ga", "Sb", "Sb", "Ga", "Ga", "Ga", "Ga", "Sc", "Sc", "Sb", "Sb", "Sc", "Ga", "Ga", "Ga", "Ga", "Sb", "Sb", "Ga", "Sc", "Sc", "Sc", "Sc", "Sc", "Sc", "Sc", "Sc", "Sb", "Sb", "Sb", "Ga", "Sc", "Sc", "Sc", "Sc", "Sc", "Sc", "Sc", "Sb", "Sc", "Sc", "Sb", "Sc", "Sc", "Sc", "Sc", "Sc", "Sc", "Sc", "Sc", "Sc", "Sc", "Sc", "Sc", "Sc", "Sc", "Sc", "Sc", "Sc", "Sc", "Sc", "Sc"], "cartesian_positions_angstrom": [[-14.548, 1.943, -17.936], [-6.763, 3.366, -18.28], [-7.372, 0.202, -18.23], [-2.19, 3.289, -18.687], [-1.411, 0.034, -18.056], [-12.299, 3.411, -17.539], [-12.164, 0.435, -17.672], [-9.439, 2.377, -16.933], [-4.435, 1.322, -17.648], [-16.815, 3.545, -16.751], [-4.435, 4.68, -17.542], [-9.778, -1.117, -17.893], [-16.356, 0.64, -16.69], [-14.13, 4.983, -15.824], [-6.711, 1.764, -15.726], [-2.178, 1.81, -15.836], [-11.29, 1.806, -14.969], [-2.377, 4.762, -15.546], [-6.602, 4.854, -15.473], [-14.093, 1.811, -15.006], [-11.193, 4.905, -14.982], [-4.412, 1.723, -13.73], [-4.44, 4.748, -13.645], [-8.807, 1.81, -13.607], [-17.376, 4.621, -13.875], [-17.318, 1.598, -13.763], [-8.762, 4.832, -13.527], [-12.316, 3.209, -12.897], [-14.754, 4.782, -12.642], [-14.591, 1.76, -12.325], [-2.189, 1.609, -11.84], [-11.796, 0.432, -12.151], [-2.151, 4.76, -11.853], [-6.499, 4.717, -11.706], [-6.531, 1.589, -11.648], [-9.05, 0.38, -11.249], [-11.188, 2.872, -10.302], [-15.096, 2.954, -10.092], [-13.034, 4.879, -9.98], [-17.256, 4.647, -9.896], [-4.264, 4.628, -9.683], [-8.847, 4.435, -9.623], [-2.043, 2.986, -9.557], [-6.436, 3.055, -9.41], [-15.148, 1.622, -7.697], [-10.927, 1.634, -7.728], [-17.228, 6.074, -7.651], [-13.039, 6.15, -7.618], [-8.848, 6.126, -7.561], [-4.311, 0.008, -7.545], [-2.095, 1.44, -7.489], [-6.566, 1.403, -7.448], [-13.008, 4.599, -5.42], [-8.672, 4.599, -5.42], [-4.336, 4.599, -5.42], [0.0, 4.599, -5.42], [-10.84, 3.066, -5.42], [-6.504, 3.066, -5.42], [-2.168, 3.066, -5.42], [-15.176, 3.066, -5.42], [-10.84, 1.533, -3.252], [-6.504, 1.533, -3.252], [-2.168, 1.533, -3.252], [-15.176, 1.533, -3.252], [-8.672, 0.0, -3.252], [-4.336, 0.0, -3.252], [0.0, 0.0, -3.252], [-13.008, 0.0, -3.252], [-8.672, 4.599, -1.084], [-4.336, 4.599, -1.084], [0.0, 4.599, -1.084], [-13.008, 4.599, -1.084], [-6.504, 3.066, -1.084], [-2.168, 3.066, -1.084], [-15.176, 3.066, -1.084], [-10.84, 3.066, -1.084], [-6.504, 1.533, 1.084], [-2.168, 1.533, 1.084], [-15.176, 1.533, 1.084], [-10.84, 1.533, 1.084], [-4.336, 0.0, 1.084], [0.0, 0.0, 1.084], [-13.008, 0.0, 1.084], [-8.672, 0.0, 1.084], [-4.336, 4.599, 3.252], [0.0, 4.599, 3.252], [-13.008, 4.599, 3.252], [-8.672, 4.599, 3.252], [-2.168, 3.066, 3.252], [-15.176, 3.066, 3.252], [-10.84, 3.066, 3.252], [-6.504, 3.066, 3.252], [-2.168, 1.533, 5.42], [-15.176, 1.533, 5.42], [-10.84, 1.533, 5.42], [-6.504, 1.533, 5.42], [0.0, 0.0, 5.42], [-13.008, 0.0, 5.42], [-8.672, 0.0, 5.42], [-4.336, 0.0, 5.42], [-8.716, 4.512, 7.5], [-6.46, 3.117, 7.534], [-2.14, 3.098, 7.552], [-17.283, 4.568, 7.58], [-10.943, 3.004, 7.626], [-15.1, 3.028, 7.613], [-4.298, 4.647, 7.624], [-13.011, 4.658, 7.705], [-8.826, 0.025, 9.5], [-6.475, 1.489, 9.602], [-2.117, 1.512, 9.682], [-17.213, 6.053, 9.748], [-15.051, 1.564, 9.853], [-11.024, 1.568, 9.876], [-4.294, 6.022, 9.941], [-13.034, 5.884, 10.218], [-2.354, 3.254, 11.635], [-6.148, 3.233, 11.539], [-13.977, 3.434, 11.955], [-8.84, 1.864, 11.758], [-8.732, 4.834, 11.834], [-16.966, 4.606, 12.127], [-17.137, 1.595, 12.11], [-4.263, 4.888, 12.109], [-13.312, 6.008, 12.981], [-10.982, 3.909, 13.127], [-10.693, 0.485, 13.331], [-2.104, 1.468, 13.81], [-6.852, 1.739, 13.806], [-15.11, 1.76, 13.956], [-6.584, 4.782, 13.813], [-2.102, 4.556, 14.089], [-15.319, 4.754, 14.722], [-12.484, 2.248, 14.607], [-4.478, 1.262, 15.27], [-9.368, 2.364, 15.225], [-17.324, 1.435, 15.726], [-11.802, 5.31, 15.564], [-8.744, 5.361, 15.74], [-4.54, 4.301, 15.827], [-0.364, 4.386, 16.497], [-14.393, 0.969, 16.261], [-12.374, 2.543, 17.757], [-15.482, 2.867, 18.247], [-6.332, 5.723, 17.765], [-2.911, 5.773, 17.658], [-9.922, 0.67, 17.915], [-9.8, 3.914, 18.058], [-15.963, 5.978, 18.112], [-7.358, 2.471, 18.1], [-4.141, 2.561, 18.219], [-13.046, 5.607, 18.436], [-0.934, 1.531, 18.617], [-14.829, 4.452, 20.939], [-13.154, 1.773, 20.691], [-0.812, 4.416, 19.796], [-16.403, 1.075, 20.894], [-4.288, 4.846, 20.42], [-2.519, 1.866, 21.021], [-7.832, 4.693, 20.566], [-6.047, 1.607, 20.572], [-11.22, 4.787, 20.775], [-9.651, 1.704, 20.628], [-14.404, 3.07, 24.276], [-13.028, 5.936, 23.122], [0.046, 3.212, 22.724], [-16.359, 6.096, 23.805], [-4.548, 2.871, 23.162], [-2.29, 5.219, 22.764], [-7.928, 2.633, 22.964], [-5.871, 5.783, 22.89], [-11.221, 2.752, 23.216], [-9.48, 5.787, 23.499]]}}, {"contact_face": "(10-11)", "contact_strains_percent": [6.0, -4.7], "area_angstrom2": 79.8, "formula": "Ga37Sb41Sc49", "electron_barrier_eV": 0.4, "hole_barrier_eV": 0.13, "interface_energy_J_per_m2": -2.21, "rough_electron_barriers_at_the_semiconductors_upper_and_lower_faces_from_the_field_in_its_middle_eV": [0.22, 0.59], "depth_of_the_deepest_atom_whose_bonding_differs_from_the_bulks_angstrom": 4.4, "k_mesh": [4, 4, 1], "largest_force_eV_per_angstrom": 0.077, "relaxation_settled": true, "thickest_mixed_layer_angstrom": 6.2, "contact_atoms": 49, "contact_atoms_over_3.6_angstrom_from_the_semiconductors": 13, "structure_from_the_learned_potential": {"lattice_angstrom": [[4.336, 6.132, 0.0], [-8.672, 6.132, 0.0], [2.344, -1.131, 41.005]], "species": ["Sc", "Ga", "Sc", "Sc", "Sc", "Sc", "Sc", "Sc", "Ga", "Sb", "Sc", "Sb", "Sb", "Sb", "Sc", "Sc", "Sc", "Sc", "Sc", "Sc", "Sb", "Ga", "Sc", "Sb", "Ga", "Sc", "Ga", "Sb", "Ga", "Sb", "Ga", "Ga", "Sb", "Sb", "Ga", "Sb", "Sb", "Sb", "Ga", "Ga", "Ga", "Sb", "Sb", "Sb", "Ga", "Ga", "Ga", "Sb", "Sb", "Sb", "Ga", "Ga", "Ga", "Sb", "Sb", "Sb", "Ga", "Ga", "Ga", "Sb", "Sb", "Sb", "Ga", "Ga", "Ga", "Sb", "Sb", "Sb", "Ga", "Ga", "Ga", "Ga", "Ga", "Sb", "Ga", "Sb", "Sb", "Sb", "Ga", "Sb", "Ga", "Sb", "Ga", "Sb", "Sc", "Sc", "Ga", "Ga", "Sc", "Sb", "Ga", "Sc", "Sb", "Sc", "Sc", "Sc", "Sc", "Sb", "Sc", "Sb", "Sb", "Ga", "Sb", "Sc", "Sc", "Sc", "Sc", "Sc", "Sc", "Sc", "Sc", "Sc", "Sc", "Sc", "Sc", "Sc", "Sc", "Sc", "Sc", "Sc", "Sc", "Sc", "Sc", "Sc", "Sc", "Sc", "Sc"], "cartesian_positions_angstrom": [[-3.206, 9.569, -16.229], [1.497, 5.693, -16.1], [0.203, 0.448, -16.047], [-6.4, 8.927, -16.008], [-2.079, 6.609, -15.706], [-0.775, 3.608, -15.759], [-5.254, 5.424, -15.618], [0.482, 8.398, -15.443], [-3.046, 4.546, -14.135], [-5.053, 10.775, -14.203], [-4.754, 7.846, -13.847], [-2.035, 8.979, -13.651], [0.78, 2.052, -13.597], [0.244, 6.15, -13.388], [-6.862, 5.538, -12.511], [2.856, 6.88, -12.435], [-2.611, 6.395, -12.174], [-0.986, 3.863, -12.115], [-4.103, 3.107, -11.976], [2.192, 3.907, -11.823], [-5.165, 7.511, -11.009], [-0.27, 6.929, -10.566], [-2.683, 8.963, -10.328], [-4.464, 11.344, -10.226], [-2.258, 2.062, -10.133], [0.641, 1.825, -9.888], [-5.292, 5.007, -9.826], [-2.568, 4.694, -9.789], [0.362, 4.658, -9.632], [-2.178, 7.754, -7.681], [-0.021, 6.095, -7.622], [-4.351, 6.093, -7.63], [-6.43, 7.781, -7.565], [2.222, 7.593, -7.545], [-8.578, 6.153, -7.526], [-4.336, 4.599, -5.42], [-4.336, 10.731, -5.42], [0.0, 4.599, -5.42], [-2.168, 9.198, -5.42], [-6.504, 9.198, -5.42], [-2.168, 3.066, -5.42], [-2.168, 7.665, -3.252], [-6.504, 7.665, -3.252], [-2.168, 1.533, -3.252], [-4.336, 6.132, -3.252], [-4.336, 12.264, -3.252], [0.0, 6.132, -3.252], [-4.336, 4.599, -1.084], [-4.336, 10.731, -1.084], [0.0, 4.599, -1.084], [-2.168, 9.198, -1.084], [-6.504, 9.198, -1.084], [-2.168, 3.066, -1.084], [-2.168, 7.665, 1.084], [-6.504, 7.665, 1.084], [-2.168, 1.533, 1.084], [-4.336, 6.132, 1.084], [4.336, 6.132, 1.084], [0.0, 6.132, 1.084], [-4.336, 4.599, 3.252], [-4.336, 10.731, 3.252], [0.0, 4.599, 3.252], [-2.168, 9.198, 3.252], [-6.504, 9.198, 3.252], [-2.168, 3.066, 3.252], [-2.168, 7.665, 5.42], [-6.504, 7.665, 5.42], [-2.168, 1.533, 5.42], [-4.336, 6.132, 5.42], [4.336, 6.132, 5.42], [0.0, 6.132, 5.42], [-2.141, 9.328, 7.436], [2.183, 3.154, 7.514], [-4.31, 4.636, 7.612], [-2.195, 3.004, 7.66], [-4.321, 10.815, 7.675], [-0.03, 4.579, 7.679], [-1.895, 7.442, 9.27], [-4.25, 6.265, 9.729], [-6.533, 7.97, 9.828], [0.018, 0.128, 9.915], [2.016, 7.582, 9.897], [0.1, 5.569, 10.198], [-2.855, 9.441, 11.021], [-6.092, 5.911, 11.807], [-0.41, 7.624, 11.975], [-3.298, 6.705, 12.118], [0.674, 2.783, 12.468], [-5.271, 8.784, 12.496], [-4.525, 11.637, 12.642], [-1.768, 1.78, 12.624], [-1.354, 4.676, 12.705], [-4.115, 4.097, 12.975], [1.449, 5.397, 13.678], [-2.412, 9.574, 14.081], [-7.418, 7.171, 14.812], [-3.927, 6.24, 14.879], [-1.042, 7.012, 14.986], [-3.046, 2.675, 15.209], [-0.172, 3.583, 15.296], [-4.947, 8.883, 15.526], [-6.047, 5.042, 16.045], [2.761, 6.301, 15.98], [-2.498, 8.209, 17.308], [-1.634, 5.044, 17.364], [-3.871, 11.063, 17.482], [-0.5, 2.025, 17.708], [1.72, 4.089, 17.643], [-5.737, 7.208, 17.812], [0.661, 7.21, 17.927], [-4.516, 4.143, 18.002], [3.02, 6.073, 20.044], [-2.346, 3.048, 20.08], [-3.376, 6.174, 19.945], [-4.538, 9.211, 19.978], [-0.136, 5.238, 20.297], [-1.187, 8.354, 20.352], [-6.622, 5.322, 20.276], [1.001, 2.265, 20.374], [1.18, 7.252, 22.6], [-4.267, 4.25, 22.476], [-5.388, 7.295, 22.379], [2.245, 4.225, 22.632], [-2.048, 6.404, 22.928], [-3.076, 9.589, 22.711], [0.227, 0.416, 22.926], [-0.882, 3.372, 23.094]]}, "structure_relaxed_in_r2scan": {"lattice_angstrom": [[4.336, 6.132, 0.0], [-8.672, 6.132, 0.0], [2.286, -1.176, 40.996]], "species": ["Sc", "Ga", "Sc", "Sc", "Sc", "Sc", "Sc", "Sc", "Ga", "Sb", "Sc", "Sb", "Sb", "Sb", "Sc", "Sc", "Sc", "Sc", "Sc", "Sc", "Sb", "Ga", "Sc", "Sb", "Ga", "Sc", "Ga", "Sb", "Ga", "Sb", "Ga", "Ga", "Sb", "Sb", "Ga", "Sb", "Sb", "Sb", "Ga", "Ga", "Ga", "Sb", "Sb", "Sb", "Ga", "Ga", "Ga", "Sb", "Sb", "Sb", "Ga", "Ga", "Ga", "Sb", "Sb", "Sb", "Ga", "Ga", "Ga", "Sb", "Sb", "Sb", "Ga", "Ga", "Ga", "Sb", "Sb", "Sb", "Ga", "Ga", "Ga", "Ga", "Ga", "Sb", "Ga", "Sb", "Sb", "Sb", "Ga", "Sb", "Ga", "Sb", "Ga", "Sb", "Sc", "Sc", "Ga", "Ga", "Sc", "Sb", "Ga", "Sc", "Sb", "Sc", "Sc", "Sc", "Sc", "Sb", "Sc", "Sb", "Sb", "Ga", "Sb", "Sc", "Sc", "Sc", "Sc", "Sc", "Sc", "Sc", "Sc", "Sc", "Sc", "Sc", "Sc", "Sc", "Sc", "Sc", "Sc", "Sc", "Sc", "Sc", "Sc", "Sc", "Sc", "Sc", "Sc"], "cartesian_positions_angstrom": [[-3.242, 9.567, -16.206], [1.596, 5.724, -16.062], [0.211, 0.432, -16.0], [-6.405, 8.971, -16.053], [-2.038, 6.626, -15.721], [-0.764, 3.616, -15.713], [-5.244, 5.414, -15.671], [0.608, 8.385, -15.376], [-3.102, 4.637, -14.092], [-5.007, 10.724, -14.132], [-4.742, 7.836, -13.833], [-1.982, 8.928, -13.677], [0.806, 2.052, -13.579], [0.238, 6.113, -13.416], [-6.844, 5.515, -12.587], [2.85, 6.878, -12.52], [-2.602, 6.405, -12.132], [-1.003, 3.871, -12.156], [-4.101, 3.147, -11.96], [2.18, 3.906, -11.786], [-5.154, 7.518, -10.983], [-0.23, 6.903, -10.599], [-2.665, 8.975, -10.311], [-4.437, 11.347, -10.246], [-2.248, 2.011, -10.187], [0.649, 1.818, -9.904], [-5.232, 5.001, -9.842], [-2.519, 4.622, -9.788], [0.33, 4.626, -9.629], [-2.2, 7.73, -7.678], [-0.039, 6.068, -7.634], [-4.406, 6.099, -7.627], [-6.46, 7.797, -7.563], [2.182, 7.585, -7.572], [-8.601, 6.156, -7.54], [-4.336, 4.599, -5.42], [-4.336, 10.731, -5.42], [0.0, 4.599, -5.42], [-2.168, 9.198, -5.42], [-6.504, 9.198, -5.42], [-2.168, 3.066, -5.42], [-2.168, 7.665, -3.252], [-6.504, 7.665, -3.252], [-2.168, 1.533, -3.252], [-4.336, 6.132, -3.252], [-4.336, 12.264, -3.252], [0.0, 6.132, -3.252], [-4.336, 4.599, -1.084], [-4.336, 10.731, -1.084], [0.0, 4.599, -1.084], [-2.168, 9.198, -1.084], [-6.504, 9.198, -1.084], [-2.168, 3.066, -1.084], [-2.168, 7.665, 1.084], [-6.504, 7.665, 1.084], [-2.168, 1.533, 1.084], [-4.336, 6.132, 1.084], [4.336, 6.132, 1.084], [0.0, 6.132, 1.084], [-4.336, 4.599, 3.252], [-4.336, 10.731, 3.252], [0.0, 4.599, 3.252], [-2.168, 9.198, 3.252], [-6.504, 9.198, 3.252], [-2.168, 3.066, 3.252], [-2.168, 7.665, 5.42], [-6.504, 7.665, 5.42], [-2.168, 1.533, 5.42], [-4.336, 6.132, 5.42], [4.336, 6.132, 5.42], [0.0, 6.132, 5.42], [-2.149, 9.3, 7.462], [2.181, 3.15, 7.505], [-4.31, 4.607, 7.572], [-2.191, 2.992, 7.653], [-4.324, 10.813, 7.671], [-0.034, 4.57, 7.668], [-1.937, 7.385, 9.286], [-4.305, 6.183, 9.699], [-6.532, 7.952, 9.815], [-0.001, 0.118, 9.909], [1.991, 7.562, 9.865], [0.122, 5.545, 10.201], [-2.866, 9.451, 11.009], [-6.106, 5.951, 11.83], [-0.485, 7.611, 11.99], [-3.352, 6.745, 12.057], [0.633, 2.73, 12.482], [-5.299, 8.855, 12.494], [-4.544, 11.691, 12.667], [-1.878, 1.832, 12.569], [-1.344, 4.694, 12.745], [-4.107, 4.084, 12.937], [1.408, 5.48, 13.731], [-2.39, 9.6, 14.061], [-7.361, 7.167, 14.826], [-3.911, 6.273, 14.791], [-1.018, 7.017, 14.972], [-3.058, 2.748, 15.231], [-0.16, 3.573, 15.29], [-4.903, 8.893, 15.484], [-5.975, 5.012, 16.053], [2.807, 6.372, 15.95], [-2.436, 8.26, 17.304], [-1.609, 5.077, 17.334], [-3.862, 11.09, 17.442], [-0.472, 2.051, 17.749], [1.768, 4.115, 17.601], [-5.661, 7.213, 17.806], [0.718, 7.241, 17.956], [-4.435, 4.188, 18.038], [3.022, 6.063, 20.096], [-2.313, 3.021, 20.137], [-3.345, 6.188, 19.981], [-4.589, 9.213, 19.98], [-0.154, 5.229, 20.24], [-1.184, 8.352, 20.336], [-6.639, 5.305, 20.213], [1.03, 2.276, 20.378], [1.162, 7.228, 22.633], [-4.323, 4.219, 22.451], [-5.412, 7.221, 22.358], [2.262, 4.166, 22.68], [-2.077, 6.36, 22.923], [-3.085, 9.55, 22.625], [0.24, 0.422, 22.953], [-0.874, 3.348, 23.108]]}}, {"contact_face": "(0001)", "contact_strains_percent": [3.7, -2.8], "area_angstrom2": 106.4, "formula": "Ga48Sb49Sc80", "electron_barrier_eV": 0.16, "hole_barrier_eV": 0.38, "interface_energy_J_per_m2": -1.98, "rough_electron_barriers_at_the_semiconductors_upper_and_lower_faces_from_the_field_in_its_middle_eV": [0.35, -0.03], "depth_of_the_deepest_atom_whose_bonding_differs_from_the_bulks_angstrom": 4.5, "k_mesh": [4, 2, 1], "largest_force_eV_per_angstrom": 0.058, "relaxation_settled": true, "thickest_mixed_layer_angstrom": 7.1, "contact_atoms": 80, "contact_atoms_over_3.6_angstrom_from_the_semiconductors": 33, "structure_from_the_learned_potential": {"lattice_angstrom": [[8.672, 0.0, 0.0], [0.0, 12.264, 0.0], [-4.029, -6.04, 43.24]], "species": ["Ga", "Sc", "Sc", "Sc", "Sc", "Sc", "Sc", "Sc", "Sc", "Sc", "Sc", "Sc", "Sc", "Ga", "Ga", "Ga", "Sb", "Sb", "Sb", "Sb", "Sc", "Sc", "Sc", "Sc", "Ga", "Sc", "Sc", "Sb", "Sc", "Sc", "Sc", "Ga", "Sb", "Ga", "Sb", "Sc", "Sb", "Sc", "Ga", "Sb", "Sb", "Sb", "Ga", "Sb", "Ga", "Ga", "Sb", "Ga", "Sb", "Sb", "Sb", "Sb", "Ga", "Ga", "Ga", "Ga", "Sb", "Sb", "Sb", "Sb", "Ga", "Ga", "Ga", "Ga", "Sb", "Sb", "Sb", "Sb", "Ga", "Ga", "Ga", "Ga", "Sb", "Sb", "Sb", "Sb", "Ga", "Ga", "Ga", "Ga", "Sb", "Sb", "Sb", "Sb", "Ga", "Ga", "Ga", "Ga", "Sb", "Sb", "Sb", "Sb", "Ga", "Ga", "Ga", "Ga", "Ga", "Ga", "Ga", "Ga", "Sb", "Sb", "Sb", "Sb", "Sb", "Sb", "Sb", "Sc", "Ga", "Sc", "Sb", "Sc", "Sc", "Ga", "Ga", "Sc", "Ga", "Ga", "Ga", "Ga", "Ga", "Sc", "Sb", "Sc", "Sc", "Sc", "Sc", "Sc", "Sc", "Sb", "Sc", "Sb", "Sb", "Sc", "Sc", "Sc", "Sc", "Sc", "Sc", "Sc", "Sc", "Sc", "Sc", "Sc", "Sc", "Sc", "Sc", "Sc", "Sc", "Sc", "Sc", "Sc", "Sc", "Sc", "Sc", "Sc", "Sc", "Sc", "Sc", "Sc", "Sc", "Sc", "Sc", "Sc", "Sc", "Sc", "Sc", "Sc", "Sc", "Sc", "Sc", "Sc", "Sc", "Sc", "Sc", "Sc", "Sc"], "cartesian_positions_angstrom": [[2.538, 8.253, -16.793], [8.182, 7.04, -16.697], [1.381, 4.481, -16.452], [6.502, 12.227, -16.247], [3.913, 2.443, -16.109], [0.972, 1.05, -16.071], [3.45, 11.229, -16.011], [4.709, 5.61, -16.132], [7.033, 3.127, -16.059], [5.536, 8.795, -16.081], [0.247, 10.014, -15.842], [1.938, 7.156, -14.357], [7.805, 5.373, -14.272], [2.701, 4.421, -14.153], [0.536, 2.985, -14.151], [7.847, 8.076, -14.088], [5.398, 1.326, -13.872], [6.535, 10.498, -13.814], [1.86, 11.344, -13.536], [5.241, 7.032, -13.543], [5.142, 4.167, -13.095], [2.708, 1.809, -12.969], [8.101, 0.75, -12.893], [4.002, 9.537, -12.509], [7.647, 3.558, -12.037], [0.144, 9.616, -11.978], [1.8, 4.648, -11.594], [1.984, 7.505, -11.503], [7.447, 6.587, -11.512], [5.489, 1.467, -10.735], [2.073, 11.949, -10.533], [2.802, 2.3, -10.256], [7.738, 11.674, -10.266], [6.76, 8.914, -10.181], [4.516, 4.339, -10.181], [4.361, 7.308, -9.886], [4.473, 10.515, -9.788], [8.667, 2.102, -9.69], [1.792, 9.426, -9.542], [8.496, 4.823, -9.529], [6.424, 1.708, -7.729], [2.182, 1.489, -7.672], [4.515, 5.877, -7.664], [6.562, 7.793, -7.649], [4.404, 12.192, -7.63], [8.519, 12.261, -7.594], [2.283, 7.663, -7.578], [0.033, 6.293, -7.427], [0.0, 10.731, -5.42], [0.0, 4.599, -5.42], [4.336, 10.731, -5.42], [4.336, 4.599, -5.42], [2.168, 3.066, -5.42], [2.168, 9.198, -5.42], [6.504, 3.066, -5.42], [6.504, 9.198, -5.42], [2.168, 1.533, -3.252], [2.168, 7.665, -3.252], [6.504, 1.533, -3.252], [6.504, 7.665, -3.252], [4.336, 6.132, -3.252], [4.336, 0.0, -3.252], [0.0, 6.132, -3.252], [0.0, 0.0, -3.252], [4.336, 4.599, -1.084], [4.336, 10.731, -1.084], [0.0, 4.599, -1.084], [0.0, 10.731, -1.084], [6.504, 9.198, -1.084], [6.504, 3.066, -1.084], [2.168, 9.198, -1.084], [2.168, 3.066, -1.084], [6.504, 7.665, 1.084], [6.504, 1.533, 1.084], [2.168, 7.665, 1.084], [2.168, 1.533, 1.084], [0.0, 0.0, 1.084], [0.0, 6.132, 1.084], [4.336, 0.0, 1.084], [4.336, 6.132, 1.084], [0.0, 10.731, 3.252], [0.0, 4.599, 3.252], [4.336, 10.731, 3.252], [4.336, 4.599, 3.252], [2.168, 3.066, 3.252], [2.168, 9.198, 3.252], [6.504, 3.066, 3.252], [6.504, 9.198, 3.252], [2.168, 1.533, 5.42], [2.168, 7.665, 5.42], [6.504, 1.533, 5.42], [6.504, 7.665, 5.42], [4.336, 6.132, 5.42], [4.336, 0.0, 5.42], [0.0, 6.132, 5.42], [0.0, 0.0, 5.42], [2.047, 9.278, 7.447], [2.205, 3.154, 7.474], [6.472, 3.044, 7.511], [6.518, 9.311, 7.565], [4.255, 10.738, 7.575], [8.612, 4.732, 7.688], [4.381, 4.76, 7.758], [8.648, 10.921, 7.776], [7.088, 1.419, 9.51], [2.72, 7.638, 9.502], [2.088, 1.68, 9.724], [1.948, 4.924, 9.853], [3.463, 11.588, 9.973], [6.453, 4.504, 10.038], [7.095, 8.464, 10.094], [1.02, 9.87, 10.417], [4.383, 9.236, 11.226], [5.769, 11.892, 11.243], [3.515, 3.247, 11.541], [0.095, 2.43, 11.685], [5.802, 2.219, 11.781], [8.607, 5.305, 11.895], [4.097, 5.692, 11.929], [6.359, 6.846, 12.085], [1.866, 7.323, 12.226], [3.27, 0.581, 12.512], [0.475, 11.861, 12.679], [7.173, 9.624, 12.901], [6.458, 4.354, 13.564], [2.115, 4.63, 13.691], [6.568, 0.523, 13.859], [1.724, 9.605, 13.899], [4.337, 7.392, 14.103], [4.534, 10.469, 14.086], [8.399, 6.997, 14.218], [4.345, 2.453, 14.653], [0.016, 2.625, 14.648], [0.63, 12.063, 16.124], [4.754, 4.677, 16.405], [3.882, 0.225, 16.372], [6.384, 10.638, 16.434], [2.231, 6.41, 16.488], [8.049, 4.952, 16.539], [6.748, 1.92, 16.621], [2.038, 2.921, 16.683], [6.045, 7.424, 16.746], [3.314, 9.424, 16.657], [0.184, 8.787, 16.66], [0.45, 6.7, 19.123], [6.053, 5.466, 19.207], [2.819, 4.543, 19.188], [1.309, 10.025, 19.166], [6.823, 8.949, 19.245], [3.679, 7.697, 19.174], [2.009, 0.943, 19.093], [7.546, 12.22, 19.056], [4.473, 11.076, 19.155], [8.392, 3.268, 19.154], [5.002, 2.23, 19.096], [2.351, 6.276, 21.858], [7.903, 5.196, 21.802], [4.745, 4.1, 21.788], [3.131, 9.618, 21.779], [0.004, 8.521, 21.816], [5.515, 7.392, 21.818], [3.921, 0.698, 21.781], [0.746, 11.867, 21.772], [6.293, 10.769, 21.81], [1.612, 2.935, 21.726], [7.098, 1.857, 21.674], [0.497, 6.664, 24.517], [6.037, 5.505, 24.545], [2.914, 4.308, 24.512], [1.188, 9.987, 24.453], [6.764, 8.855, 24.388], [3.654, 7.733, 24.464], [1.997, 1.07, 24.329], [7.483, 12.308, 24.428], [4.289, 11.021, 24.325], [8.478, 3.396, 24.333], [5.316, 2.28, 24.223]]}, "structure_relaxed_in_r2scan": {"lattice_angstrom": [[8.672, 0.0, 0.0], [0.0, 12.264, 0.0], [-4.023, -6.045, 43.152]], "species": ["Ga", "Sc", "Sc", "Sc", "Sc", "Sc", "Sc", "Sc", "Sc", "Sc", "Sc", "Sc", "Sc", "Ga", "Ga", "Ga", "Sb", "Sb", "Sb", "Sb", "Sc", "Sc", "Sc", "Sc", "Ga", "Sc", "Sc", "Sb", "Sc", "Sc", "Sc", "Ga", "Sb", "Ga", "Sb", "Sc", "Sb", "Sc", "Ga", "Sb", "Sb", "Sb", "Ga", "Sb", "Ga", "Ga", "Sb", "Ga", "Sb", "Sb", "Sb", "Sb", "Ga", "Ga", "Ga", "Ga", "Sb", "Sb", "Sb", "Sb", "Ga", "Ga", "Ga", "Ga", "Sb", "Sb", "Sb", "Sb", "Ga", "Ga", "Ga", "Ga", "Sb", "Sb", "Sb", "Sb", "Ga", "Ga", "Ga", "Ga", "Sb", "Sb", "Sb", "Sb", "Ga", "Ga", "Ga", "Ga", "Sb", "Sb", "Sb", "Sb", "Ga", "Ga", "Ga", "Ga", "Ga", "Ga", "Ga", "Ga", "Sb", "Sb", "Sb", "Sb", "Sb", "Sb", "Sb", "Sc", "Ga", "Sc", "Sb", "Sc", "Sc", "Ga", "Ga", "Sc", "Ga", "Ga", "Ga", "Ga", "Ga", "Sc", "Sb", "Sc", "Sc", "Sc", "Sc", "Sc", "Sc", "Sb", "Sc", "Sb", "Sb", "Sc", "Sc", "Sc", "Sc", "Sc", "Sc", "Sc", "Sc", "Sc", "Sc", "Sc", "Sc", "Sc", "Sc", "Sc", "Sc", "Sc", "Sc", "Sc", "Sc", "Sc", "Sc", "Sc", "Sc", "Sc", "Sc", "Sc", "Sc", "Sc", "Sc", "Sc", "Sc", "Sc", "Sc", "Sc", "Sc", "Sc", "Sc", "Sc", "Sc", "Sc", "Sc", "Sc", "Sc"], "cartesian_positions_angstrom": [[2.462, 8.264, -16.78], [8.308, 7.15, -16.7], [1.377, 4.484, -16.466], [6.521, 12.186, -16.276], [3.932, 2.416, -16.145], [0.99, 1.052, -16.062], [3.476, 11.299, -15.919], [4.716, 5.534, -16.113], [7.047, 3.034, -16.014], [5.477, 8.745, -16.039], [0.288, 10.071, -15.746], [1.868, 7.142, -14.326], [7.68, 5.381, -14.329], [2.724, 4.402, -14.172], [0.534, 3.043, -14.154], [7.861, 8.084, -14.1], [5.399, 1.284, -13.906], [6.486, 10.473, -13.812], [1.877, 11.382, -13.49], [5.156, 6.979, -13.493], [5.16, 4.103, -13.079], [2.732, 1.846, -12.993], [8.102, 0.8, -12.928], [3.932, 9.464, -12.463], [7.669, 3.578, -12.09], [0.14, 9.635, -11.98], [1.746, 4.589, -11.594], [1.903, 7.456, -11.474], [7.529, 6.672, -11.533], [5.501, 1.525, -10.754], [2.085, 11.936, -10.559], [2.768, 2.292, -10.246], [7.786, 11.728, -10.299], [6.722, 8.874, -10.135], [4.486, 4.242, -10.2], [4.363, 7.207, -9.973], [4.49, 10.526, -9.782], [8.674, 2.15, -9.703], [1.802, 9.425, -9.536], [8.341, 4.851, -9.537], [6.418, 1.699, -7.722], [2.157, 1.434, -7.655], [4.537, 5.907, -7.664], [6.591, 7.782, -7.628], [4.397, 12.179, -7.626], [8.505, 12.244, -7.605], [2.323, 7.689, -7.592], [0.094, 6.299, -7.438], [0.0, 10.731, -5.42], [0.0, 4.599, -5.42], [4.336, 10.731, -5.42], [4.336, 4.599, -5.42], [2.168, 3.066, -5.42], [2.168, 9.198, -5.42], [6.504, 3.066, -5.42], [6.504, 9.198, -5.42], [2.168, 1.533, -3.252], [2.168, 7.665, -3.252], [6.504, 1.533, -3.252], [6.504, 7.665, -3.252], [4.336, 6.132, -3.252], [4.336, 0.0, -3.252], [0.0, 6.132, -3.252], [0.0, 0.0, -3.252], [4.336, 4.599, -1.084], [4.336, 10.731, -1.084], [0.0, 4.599, -1.084], [0.0, 10.731, -1.084], [6.504, 9.198, -1.084], [6.504, 3.066, -1.084], [2.168, 9.198, -1.084], [2.168, 3.066, -1.084], [6.504, 7.665, 1.084], [6.504, 1.533, 1.084], [2.168, 7.665, 1.084], [2.168, 1.533, 1.084], [0.0, 0.0, 1.084], [0.0, 6.132, 1.084], [4.336, 0.0, 1.084], [4.336, 6.132, 1.084], [0.0, 10.731, 3.252], [0.0, 4.599, 3.252], [4.336, 10.731, 3.252], [4.336, 4.599, 3.252], [2.168, 3.066, 3.252], [2.168, 9.198, 3.252], [6.504, 3.066, 3.252], [6.504, 9.198, 3.252], [2.168, 1.533, 5.42], [2.168, 7.665, 5.42], [6.504, 1.533, 5.42], [6.504, 7.665, 5.42], [4.336, 6.132, 5.42], [4.336, 0.0, 5.42], [0.0, 6.132, 5.42], [0.0, 0.0, 5.42], [2.067, 9.272, 7.453], [2.187, 3.164, 7.471], [6.452, 3.057, 7.511], [6.554, 9.324, 7.555], [4.271, 10.738, 7.569], [8.593, 4.745, 7.709], [4.365, 4.767, 7.744], [8.678, 10.926, 7.762], [7.082, 1.436, 9.515], [2.699, 7.67, 9.536], [2.182, 1.774, 9.788], [1.961, 4.943, 9.894], [3.447, 11.618, 9.962], [6.39, 4.509, 10.108], [7.035, 8.575, 10.128], [1.035, 9.873, 10.485], [4.357, 9.277, 11.274], [5.764, 11.917, 11.258], [3.599, 3.346, 11.561], [0.072, 2.47, 11.695], [5.823, 2.226, 11.796], [8.606, 5.292, 11.932], [4.135, 5.767, 11.94], [6.405, 6.888, 12.102], [1.899, 7.378, 12.279], [3.248, 0.655, 12.518], [0.497, 11.889, 12.706], [7.197, 9.676, 12.956], [6.444, 4.358, 13.58], [2.113, 4.66, 13.727], [6.566, 0.534, 13.858], [1.736, 9.626, 13.972], [4.388, 7.424, 14.129], [4.527, 10.506, 14.08], [8.407, 7.033, 14.231], [4.352, 2.474, 14.697], [0.015, 2.622, 14.659], [0.618, 12.124, 15.999], [4.741, 4.732, 16.43], [3.864, 0.199, 16.344], [6.377, 10.661, 16.435], [2.225, 6.476, 16.459], [8.098, 4.952, 16.56], [6.754, 1.921, 16.687], [2.06, 2.935, 16.708], [6.098, 7.406, 16.841], [3.359, 9.421, 16.721], [0.184, 8.898, 16.7], [0.382, 6.722, 19.106], [6.019, 5.383, 19.24], [2.763, 4.572, 19.223], [1.31, 9.98, 19.245], [6.785, 8.978, 19.32], [3.65, 7.634, 19.222], [1.936, 0.883, 19.06], [7.505, 12.19, 19.04], [4.471, 11.079, 19.161], [8.386, 3.248, 19.165], [4.906, 2.214, 19.141], [2.347, 6.27, 21.906], [7.917, 5.168, 21.809], [4.752, 4.121, 21.767], [3.175, 9.609, 21.732], [0.033, 8.515, 21.795], [5.537, 7.36, 21.796], [3.9, 0.653, 21.736], [0.742, 11.852, 21.791], [6.302, 10.798, 21.84], [1.635, 2.908, 21.668], [7.112, 1.864, 21.57], [0.463, 6.634, 24.473], [5.988, 5.413, 24.528], [2.894, 4.234, 24.447], [1.143, 9.952, 24.35], [6.743, 8.821, 24.296], [3.656, 7.713, 24.394], [1.982, 1.053, 24.289], [7.48, 12.3, 24.426], [4.23, 11.008, 24.278], [8.486, 3.362, 24.29], [5.321, 2.211, 24.03]]}}], "notes_on_the_results": {"notes": ["in cell 3 the two interfaces together are rich in the semiconductor's anions, as the search could choose among a face's endings and add atoms; a real contact with fewer to draw on could have another barrier", "at electron barriers under 0.20 eV the Fermi level is inside r²SCAN's own conduction band, whose electrons may hold the barrier up", "in all of its cells the two crystals have mixed, so the interface isn't abrupt: the barrier there is that of the mixed layer found, and not of the contact's own crystal and face, and the interface energy includes the heat of that reaction, as far as this thin cell and short search let it go", "the search could add or remove atoms at the chemical potentials given, as if from a reservoir, and the interface energy includes what that gained; had the two crystals been their only source, with pure elements left over, the same cells would give −2.20 J/m², or less if those elements reacted in turn", "the calculated gap is 0.2 to 0.4 eV narrower than the measured one"]}, "run_times": ["structure search with the learned potential PET-MAD, 7 runs (83 to 177 atoms): 296 to 769 s each on 16 vCPUs (Intel Xeon).", "r²SCAN relaxation in our DFT code, 2 runs (83 to 127 atoms): 60 to 131 s each on 16 vCPUs (AMD EPYC).", "r²SCAN single point in our DFT code (83 atoms): 392 s on 16 vCPUs (AMD EPYC).", "r²SCAN relaxation in our DFT code, 2 runs (173 to 177 atoms): 216 to 553 s each on 60 vCPUs (AMD EPYC).", "r²SCAN single point in our DFT code, 3 runs (127 to 177 atoms): 127 to 251 s each on 60 vCPUs (AMD EPYC, Intel Xeon)."]}